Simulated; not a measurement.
{"formula": "Ag2HgGeO4", "space_group": "Fmm2", "property": "surface energy and work function", "of": {"face": "(0 0 1)", "terminations": ["half a plane of Ag, with 2 O at 1.69 Å beneath it as cut", "half a plane of Ag, with 2 O at 1.55 Å beneath it as cut"]}, "method": {"name": "r²SCAN on a slab", "program": "dft", "known_error": "In our r²SCAN tests, work functions were 0.2 eV too low on average and up to 0.7 (37 faces of 16 crystals), and five elements' mean surface energies within 21% of measurement; compounds' are untested."}, "notes": ["The surface stress is rough: in our test on one face of a metal, it went from 0.8 to 1.9 N/m with the mesh and the thickness.", "The cut leaves half of one plane on each side, and a face that ends in a whole plane can have very different values.", "The cut breaks 17.5 Ag–O (2.32 to 2.39 Å) bonds per nm², for the two new faces together.", "The slab's two sides differ, so its energy and stress are their means, and any pair of numbers is in the order of the terminations.", "The slab is bare and stoichiometric. A learned potential (PET-OMat) chose its cut and starting positions, from which r²SCAN relaxed it, with its middle held. A reconstruction may have been missed, and no other thickness was tried.", "The values leave out spin–orbit coupling.", "The remaining notes are on the crystal's structure and ground state.", "r²SCAN puts Cu's and Ag's filled d levels too high, so such a compound's gap is typically 0.8 to 1.5 eV too narrow, and can close."], "structure": {"cell": {"a": 6.661, "b": 6.844, "c": 10.677}, "sites": [["Ag", "8b", 0.25, 0.25, 0], ["Hg", "4a", 0, 0, 0.2181], ["Ge", "4a", 0, 0, 0.7631], ["O", "8c", 0, 0.201, 0.658], ["O", "8d", 0.2179, 0, 0.8548]], "relaxed_in": "r²SCAN", "starting_structure": "a calculated one from the Alexandria database", "slab": {"atoms": 24, "thickness_A": 16.0, "surface_cell": {"a": 4.78, "b": 4.78, "gamma": 91.6}}}, "values": {"mean_surface_energy_J_per_m2": 0.83, "work_function_eV": [4.38, 5.16], "mean_tensile_surface_stress_averaged_over_directions_N_per_m": -1.2, "outer_atoms_move_out_from_slab_middle_A": [{"Ag": -0.74}, {"Ag": -0.74}]}, "ground_state": {"method": "r²SCAN", "program": "dft", "energy_above_hull_meV_per_atom": 72, "magnetic_order": "none"}, "run_times": {"this_property": ["The learned potential PET-OMat, first guess at the structure, which DFT may not use (8 atoms): 8 s on 4 vCPUs (Intel Xeon).", "The learned potential PET-OMat, screening and relaxations of candidate slabs, 4 runs (at most 112 atoms): from 97 s (1 face) to 16 min (13 faces) on 16 vCPUs, summing to 24 min.", "r²SCAN relaxation in a fixed cell, 2 runs (24 atoms, cell with vacuum): 72 s (64 k-points, 6 steps) and 78 s (36 k-points, 7 steps) on 16 vCPUs (Intel Xeon).", "r²SCAN single point, 3 runs: from 43 s (8 atoms, 1,872 k-points) to 94 s (24 atoms, 81 k-points, cell with vacuum) on 16 vCPUs, summing to 3.1 min.", "r²SCAN single point, 3 runs: from 16 s (8 atoms, 1,539 k-points) to 1.9 min (48 atoms, 54 k-points, cell with vacuum) on 16 vCPUs (AMD EPYC), summing to 3.4 min.", "r²SCAN single point with band energies, 2 runs (cell with vacuum): 61 s (24 atoms, 81 k-points, bands at 20 k-points) and 3.0 min (48 atoms, 54 k-points, bands at 17 k-points) on 16 vCPUs (Intel Xeon).", "r²SCAN relaxation in a fixed cell (48 atoms, 24 k-points, cell with vacuum, 8 steps): 1.8 min on 16 vCPUs (AMD EPYC).", "Together these used 10 vCPU-hours.", "These runs were for 3 cuts of its faces together."]}}